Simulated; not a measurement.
{"formula": "SrRuF5", "space_group": "C2/c", "property": "magnetic ordering temperature, exchange couplings and magnons", "method": {"name": "r²SCAN fit to collinear orders' energies, with a classical Monte Carlo", "program": "The DFT code and UppASD 6.0.2", "known_error": "On insulators in our tests, it came within a quarter of the measured ordering temperature for 8 of 17, and was mostly too high."}, "notes": ["These values belong to the calculated collinear order, which may well not be the real one, and another order would have others.", "The couplings are from the energies of collinear orders, with the relaxed crystal held. 16 runs were made, in cells of up to 28 atoms. The k-meshes have 42 to 75 points.", "The model leaves out anisotropy, which can hold a collinear order against a small gain.", "The Curie–Weiss temperature is much rougher than an ordering temperature, and can have the wrong sign where couplings compete.", "A coupling's neighbours are the number of such pairs that an atom of its first site has, on average.", "With the same couplings, quantum spins S would have mean-field and Curie–Weiss temperatures (S + 1)/S times as large as these classical ones.", "The remaining notes are on the crystal's structure and ground state.", "r²SCAN can choose the wrong magnetic order, or give one to a crystal that really has none."], "caution": "Some of these results are doubtful; see the notes after them.", "values": {"neel_temperature_K": null, "mean_field_temperature_K": null, "curie_weiss_temperature_K": -4.9, "model_keeps_the_order": false, "magnon_bandwidth_meV": null, "mean_spins_with_what_they_induce_μB": {"Ru": 1.0}, "chief_couplings": [{"pair": "Ru–Ru", "distance_Å": 3.97, "neighbours": 2, "spins": "opposed", "J_meV": -0.62}, {"pair": "Ru–Ru", "distance_Å": 5.84, "neighbours": 2, "spins": "parallel", "J_meV": -0.07}, {"pair": "Ru–Ru", "distance_Å": 5.84, "neighbours": 2, "spins": "parallel", "J_meV": 0.03}, {"pair": "Ru–Ru", "distance_Å": 5.84, "neighbours": 4, "spins": "opposed", "J_meV": 0.01}, {"pair": "Ru–Ru", "distance_Å": 6.8, "neighbours": 2, "spins": "parallel", "J_meV": -0.02}, {"pair": "Ru–Ru", "distance_Å": 7.88, "neighbours": 4, "spins": "opposed", "J_meV": 0.0}, {"pair": "Ru–Ru", "distance_Å": 7.94, "neighbours": 2, "spins": "parallel", "J_meV": 0.02}]}, "structure": {"cell": {"a": 9.497, "b": 6.801, "c": 7.944, "beta": 114.76}, "sites": [["Sr", "4e", 0, 0.4532, 0.25], ["Ru", "4a", 0, 0, 0], ["F", "4e", 0, 0.0842, 0.25], ["F", "8f", 0.0108, 0.2898, 0.9712], ["F", "8f", 0.2261, 0.0187, 0.6158]], "relaxed_in": "r²SCAN", "starting_structure": "a calculated one from the Alexandria database"}, "ground_state": {"method": "r²SCAN", "program": "dft", "energy_above_hull_meV_per_atom": 51, "magnetic_order": "antiferromagnetic"}, "notes_on_the_results": {"notes": ["They are fitted to E = −Σ J e·e over pairs of unit vectors, so a positive J favours parallel spins. There are 7 couplings, out to 7.9 Å, which take in those of longer bonds. The fit misses the energies by 0.00 meV per spin, where those energies span 1.3 meV per spin. One of the orders lies 0.13 meV per spin below the calculated order.", "All of one atom's couplings add up to: Ru +1.10 meV. In such a sum each counts as positive where it favours this order. In the model, parallel spins lie 1.2 meV per spin above this order, with the structure held.", "Cooled in UppASD, the model ends in another collinear order, 0.13 meV per spin below this order. That gain is 19.3% of the cooled state's energy. In that state the Ru–Ru pairs at 5.84 Å that are parallel in this order have a mean cosine of −1.00, and the Ru–Ru pairs at 5.84 Å that are opposed in this order have a mean cosine of +1.00.", "In a classical Monte Carlo (UppASD) the cooled state orders at 1.7 K, against 5.3 K in mean field. Since that state isn't the collinear order that was calculated, neither of its temperatures is given as a value. In one direction its order has next to no stiffness, since its layers or chains are hardly coupled or since couplings cancel, and a lone layer or chain of such spins never quite orders. So the Monte Carlo's figure is only an estimate: the temperature at which the order spreads across the finite sample that was simulated, or across one of its layers. Whether and where the real crystal orders would depend on its anisotropy and on quantum fluctuations, which are left out.", "The remaining notes are on the crystal's structure and ground state.", "Without a U, the gap in r²SCAN of a compound with moments on an open d shell can be several times too narrow.", "The ground state leaves out spin–orbit coupling, which is strong on Ru, and can change or remove the moments, and with them the order and any gap."]}, "run_times": {"this_property": ["r²SCAN single point, 15 runs (spin-polarised): from 12 s (28 atoms, 48 k-points) to 55 s (28 atoms, 60 k-points) on 16 vCPUs (AMD EPYC), summing to 6.5 min.", "r²SCAN single point (14 atoms, 75 k-points, spin-polarised): 23 s on 4 vCPUs (AMD EPYC).", "UppASD, classical Heisenberg Monte Carlo temperature scan with the model's ground state (2 spins and 18 couplings per cell, supercells of some thousands of spins): 27 s on 16 vCPUs (Intel Xeon).", "Together these used 1.9 vCPU-hours."]}}